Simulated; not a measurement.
{"formula": "Mn2Au", "space_group": "I4/mmm", "property": "magnetic ground state among collinear orders", "method": {"name": "r²SCAN", "program": "dft", "known_error": "On metals of V to Ni other than oxides and halides in our tests, it told rightly whether a magnet has a net moment or is an antiferromagnet in 82 of 96, made strong magnets' net moments 14% too large on average, and gave moments to 13 of 22 that have no magnetic order."}, "notes": ["The moments are spins alone, and a site's is that within a sphere whose radius is about 0.4 of its atom's shortest bond.", "The values with spin–orbit coupling rest on a further run, with no atom moved and the spins started along c. All the others leave it out.", "r²SCAN can give a metal moments that are too large, or that the real one lacks, and can choose the wrong order.", "r²SCAN's large moments on Mn made several metals' volumes over 5% too large in our tests."], "caution": "Some of these results are doubtful; see the notes after them.", "values": {"magnetic_order": "antiferromagnetic", "kind_of_order_is_decided_in_this_method": true, "net_moment_μB_per_formula_unit": 0.0, "site_moments_μB": {"Mn": [3.99, -3.99]}, "with_spin_orbit": {"sizes_of_spin_moments_μB": {"Mn": 3.99}}, "without_it_on_the_same_k_points": {"sizes_of_spin_moments_μB": {"Mn": 3.99}}, "list_of_orders": [{"order": "the ground state's order (spins opposed in all of the Mn–Mn pairs at 2.73 Å and all at 2.86 Å)", "energy_meV_per_magnetic_atom": -421}, {"order": "spins opposed in all of the Mn–Mn pairs at 2.73 Å and none at 2.86 Å", "energy_meV_per_magnetic_atom": -200}, {"order": "spins opposed in half of the Mn–Mn pairs at 2.73 Å and all at 2.86 Å", "energy_meV_per_magnetic_atom": -192}, {"order": "spins opposed in none of the Mn–Mn pairs at 2.73 Å and all at 2.86 Å", "energy_meV_per_magnetic_atom": -79}, {"order": "parallel spins", "energy_meV_per_magnetic_atom": 0}]}, "structure": {"cell": {"a": 3.324, "c": 8.479}, "sites": [["Mn", "4e", 0, 0, 0.3316], ["Au", "2a", 0, 0, 0]], "relaxed_in": "r²SCAN", "starting_structure": "a measured one from the Crystallography Open Database"}, "measured": ["The measured magnetic order is antiferromagnetic, k = (0, 0, 0), at 295 K, by neutron diffraction, on a single crystal (Gebre et al., arXiv:2404.15525, 2024).", "The measured ordered moment of its Mn atoms is about 4 μB, by neutron diffraction, on a powder (quoted by Gebre et al., arXiv:2404.15525, 2024).", "A real order can be non-collinear, or repeat over a longer distance than any of the few arrangements that are calculated.", "An ordered moment that is measured by neutrons includes the orbital part, and in an antiferromagnet is lowered by zero-point fluctuations of the spins, while a calculated one is the spin within a sphere."], "ground_state": {"method": "r²SCAN", "program": "dft", "energy_above_hull_meV_per_atom": 0}, "notes_on_the_results": {"notes": ["By their coarse meshes of k-points, the list's energies can be several meV off.", "Spins are opposed in all of the Mn–Mn pairs at 2.73 Å and in all at 2.86 Å. The spins form alternating (001) layers, 1.4 to 2.9 Å apart.", "This is the lowest state found from 15 collinear starts. The list's distances and energies, per Mn, are from rougher runs with fewer k-points, on one structure close to the final one. With the two compared states relaxed and with the full k-points, this state lies 394 meV per Mn below parallel spins. The list leaves out further states, from +1.7 up."]}}